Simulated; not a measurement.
{"material": "AgNbO₃/KTa₀.₂₅Sb₀.₇₅O₃ on SrTiO₃(001)", "family": "junctions of perovskite oxides", "design": {"substrate": "SrTiO3", "face": "001", "first": "AgNbO3", "second": "KTa0.25Sb0.75O3"}, "junction": "AgNbO₃/KTa₀.₂₅Sb₀.₇₅O₃ on SrTiO₃(001)", "structure": "perovskite", "substrate": "SrTiO₃", "face": "(001)", "method": {"program": "dft", "version": "0.2.0 for most permittivities and relaxations of superlattices", "settings": "PAW at 520 eV. Each layer is relaxed in r²SCAN as a strained bulk crystal. Its band edges are those of a dielectric-dependent hybrid, which is PBE0 with its share of exact exchange set once to the inverse of the layer's electronic permittivity in r²SCAN. r²SCAN adds the shifts from a finer k-mesh and from spin–orbit coupling. The potentials at the atoms of an r²SCAN superlattice line up the two layers, whose middles are held while the interfaces relax, and the barriers are the mean of its two interfaces'."}, "check_against_measurements": {"summary": "The barrier for holes was compared with five measured junctions (Schafranek et al., 2011; Treske et al., 2015; Baniecki et al., 2017; Kim et al., 2019; Hoffmann et al., 2026), which are too few for a verdict. Two of the five are photoemission values that their authors think 0.3 and 0.4 eV too small, and two more junctions were left out since laboratories disagree. Its mean error was 0.58 eV in a value, more than the measured values' mean size of 0.34 eV, and 0.43 eV in a change between two junctions, which beats predicting no change (0.73 eV) only through one of the five. Two barriers calculated as 1.1 eV were measured as 0.16 and 0.30 eV, and one calculated as −0.54 eV as 0.15 eV. HSE06, which hadn't been chosen beforehand, did better on the same five, with 0.37 eV in a value and 0.16 eV in a change. The barrier for electrons did worse than predicting no change, with a mean error of 1.2 eV on six junctions, whose values were derived from valence offsets and gaps, or from tunnelling fits that their authors call underestimates (Kim et al., 2017 and 2019; Cho et al., 2021). Alloys and the gaps are unchecked.", "properties": {"barrier for holes": {"bar": "missed, with too few cases, an error in a change of 0.43 eV, against a bar of 0.35 and 0.73 for predicting no change, and an error in a value of 0.58 eV, against a bar of 0.17", "least_change_taken_as_resolved": "0.75 eV"}}, "failed": {"barrier for electrons": "an error in a change of 0.83 eV, against a bar of 0.13 and 0.27 for predicting no change"}}, "warnings": "An alloy is one small ordered cell, the interfaces are undoped, and the atoms don't vibrate. Whether a layer could be grown, or would relax its strain, separate or take another structure, is untested. Each bulk layer keeps a centre of inversion, so a ferroelectric is calculated unpolarised. The superlattice's free planes can polarise. In five junctions with a titanate, barring their moves in the plane changed the r²SCAN line-up by up to 0.05 eV. Relaxed in the DFT code's r²SCAN, eleven alloys' lattice constants lay from 0.1% below to 0.8% above the interpolated ones, so an alloy's strains can be out by that much. Two B cations in equal amounts are in rock-salt order, whose gap may be far from a random alloy's. The layers share an AO plane at one interface and a BO₂ plane at the other, and the barriers are the mean of the two. Those planes leave no charge even where the cations' valences differ, so any electron gas is left out.", "definitions": "The barrier for electrons is the second layer's conduction edge less the first's, and that for holes is the first's valence edge less the second's. Of the four methods, the last is the result, and the only one that the check against measurements speaks of. The substrate only sets the lattice in the plane. Strain is positive under tension, against a lattice that in an alloy is interpolated linearly between calculated ones.", "barriers_from_the_first_layer_into_the_second_eV": {"r²SCAN": {"electrons": -0.258, "holes": 0.684}, "HSE06": {"electrons": -0.296, "holes": 0.703}, "dielectric-dependent hybrid": {"electrons": -0.045, "holes": 1.383}, "that hybrid with spin–orbit coupling": {"electrons": -0.038, "holes": 1.442}}, "calculated_alignment": "between straddling and staggered, as one barrier is under 0.1 eV", "layers": [{"material": "AgNbO₃", "is_an_ordered_model_of_an_alloy": false, "strains_along_the_cell_vectors_in_the_plane_percent": [-0.56, -0.56], "principal_strains_in_the_plane_percent": [-0.56, -0.56], "strain_along_the_growth_percent": 0.52, "mean_bonds_A": {"Nb–O": 1.991}, "mean_B_O_B_angles_degrees": {"in the plane": 158.2, "across the plane": 163.7}, "electronic_permittivity_r2scan": 7.23, "share_of_exact_exchange": 0.138, "orbitals_of_the_edges_r2scan": {"valence": {"O 2p": 0.424, "Ag 4d": 0.575}, "conduction": {"Nb 4d": 0.999}}, "gap_eV": {"r²SCAN": 1.462, "HSE06": 2.469, "dielectric-dependent hybrid": 2.24, "that hybrid with spin–orbit coupling": 2.178}, "structure_before_relaxing_A": {"symbols": ["O", "O", "O", "O", "O", "O", "O", "O", "O", "O", "O", "O", "Nb", "Nb", "Nb", "Nb", "Ag", "Ag", "Ag", "Ag"], "cell": [[5.524, 0.0, 0.0], [0.0, 5.524, 0.0], [0.0, 0.0, 7.882423]], "positions": [[1.2429, 1.5191, -0.197059], [4.0049, 1.2429, 0.197059], [1.5191, 4.2811, -0.197059], [4.2811, 4.0049, 0.197059], [0.276202, 0.0, 1.970606], [2.485798, 2.762, 1.970606], [1.2429, 1.5191, 4.138271], [4.0049, 1.2429, 3.744152], [1.5191, 4.2811, 4.138271], [4.2811, 4.0049, 3.744152], [-0.276202, 0.0, 5.911817], [3.038202, 2.762, 5.911817], [0.0, 0.0, 0.0], [2.762, 2.762, 0.0], [0.0, 0.0, 3.941211], [2.762, 2.762, 3.941211], [2.762, 0.0, 1.970606], [0.0, 2.762, 1.970606], [2.762, 0.0, 5.911817], [0.0, 2.762, 5.911817]]}, "structure_after_relaxing_A": {"symbols": ["O", "O", "O", "O", "O", "O", "O", "O", "O", "O", "O", "O", "Nb", "Nb", "Nb", "Nb", "Ag", "Ag", "Ag", "Ag"], "cell": [[5.524, 0.0, 0.0], [0.0, 5.524, 0.0], [0.0, 0.0, 7.897162]], "positions": [[1.153519, 1.605676, 7.697595], [3.915519, 1.156324, 0.199567], [1.608481, 4.367676, 7.697595], [4.370481, 3.918324, 0.199567], [0.277247, 0.056653, 1.974291], [2.484753, 2.818653, 1.974291], [1.153519, 1.605676, 4.148148], [3.915519, 1.156324, 3.749014], [1.608481, 4.367676, 4.148148], [4.370481, 3.918324, 3.749014], [5.246753, -0.056653, 5.922872], [3.039247, 2.705347, 5.922872], [0.0, 0.0, -0.0], [2.762, 2.762, -0.0], [0.0, 0.0, 3.948581], [2.762, 2.762, 3.948581], [2.760352, -0.04939, 1.974291], [0.001648, 2.71261, 1.974291], [2.763648, 0.04939, 5.922872], [-0.001648, 2.81139, 5.922872]]}}, {"material": "KTa₀.₂₅Sb₀.₇₅O₃", "is_an_ordered_model_of_an_alloy": true, "strains_along_the_cell_vectors_in_the_plane_percent": [-1.64, -1.64], "principal_strains_in_the_plane_percent": [-1.64, -1.64], "strain_along_the_growth_percent": 0.48, "mean_bonds_A": {"Ta–O": 1.971, "Sb–O": 1.966}, "mean_B_O_B_angles_degrees": {"in the plane": 179.9, "across the plane": 180.0}, "electronic_permittivity_r2scan": 4.07, "share_of_exact_exchange": 0.246, "orbitals_of_the_edges_r2scan": {"valence": {"O 2p": 1.0}, "conduction": {"O 2s": 0.208, "O 2p": 0.216, "Ta 6s": 0.032, "Ta 5d": 0.007, "Sb 5s": 0.521, "K 4s": 0.012}}, "gap_eV": {"r²SCAN": 1.888, "HSE06": 2.876, "dielectric-dependent hybrid": 3.579, "that hybrid with spin–orbit coupling": 3.582}, "structure_before_relaxing_A": {"symbols": ["O", "O", "O", "O", "O", "O", "O", "O", "O", "O", "O", "O", "Ta", "Sb", "Sb", "Sb", "K", "K", "K", "K"], "cell": [[5.524, 0.0, 0.0], [0.0, 5.524, 0.0], [0.0, 0.0, 8.0211]], "positions": [[1.2429, 1.5191, -0.200533], [4.0049, 1.2429, 0.200533], [1.5191, 4.2811, -0.200533], [4.2811, 4.0049, 0.200533], [0.276192, 0.0, 2.005275], [2.485808, 2.762, 2.005275], [1.2429, 1.5191, 4.211083], [4.0049, 1.2429, 3.810017], [1.5191, 4.2811, 4.211083], [4.2811, 4.0049, 3.810017], [-0.276192, 0.0, 6.015825], [3.038192, 2.762, 6.015825], [0.0, 0.0, 0.0], [2.762, 2.762, 0.0], [0.0, 0.0, 4.01055], [2.762, 2.762, 4.01055], [2.762, 0.0, 2.005275], [0.0, 2.762, 2.005275], [2.762, 0.0, 6.015825], [0.0, 2.762, 6.015825]]}, "structure_after_relaxing_A": {"symbols": ["O", "O", "O", "O", "O", "O", "O", "O", "O", "O", "O", "O", "Ta", "Sb", "Sb", "Sb", "K", "K", "K", "K"], "cell": [[5.524, 0.0, 0.0], [0.0, 5.524, 0.0], [1.9e-05, -1.4e-05, 7.979866]], "positions": [[1.383788, 1.383444, 7.979803], [4.140544, 1.383771, 2.5e-05], [1.383475, 4.140215, 7.97984], [4.140231, 4.140542, 6.3e-05], [5.1e-05, 4.2e-05, 1.99811], [2.761975, 2.761978, 2.000475], [1.380152, 1.382585, 3.989977], [4.141411, 1.380129, 3.98993], [1.382608, 4.143857, 3.989936], [4.143867, 4.141401, 3.989889], [5.523968, -5.6e-05, 5.981756], [2.762044, 2.762008, 5.979391], [-0.0, -0.0, -0.0], [2.762, 2.762, -0.0], [1e-05, -7e-06, 3.989933], [2.76201, 2.761993, 3.989933], [2.762018, 7e-06, 2.004709], [6e-06, 2.762012, 2.004736], [2.762001, -2.1e-05, 5.975157], [1.4e-05, 2.761974, 5.97513]]}}], "superlattice": {"thicknesses_A": {"AgNbO₃": 21.7, "KTa₀.₂₅Sb₀.₇₅O₃": 25.9}, "atoms_held": [1, 3, 6, 8, 11, 14, 17, 20, 23, 26, 29, 31, 34, 36, 39, 42, 45, 48, 51, 53, 56, 59, 63, 66, 70, 73, 76, 79, 82, 85, 89, 92, 95, 98, 102, 105, 108, 111, 115, 118], "structure_before_relaxing_A": {"symbols": ["O", "O", "O", "O", "O", "O", "O", "O", "O", "O", "O", "O", "O", "O", "O", "O", "O", "O", "O", "O", "O", "O", "O", "O", "O", "O", "O", "O", "O", "O", "O", "O", "O", "Nb", "Nb", "Nb", "Nb", "Nb", "Nb", "Nb", "Nb", "Nb", "Nb", "Nb", "Ag", "Ag", "Ag", "Ag", "Ag", "Ag", "Ag", "Ag", "Ag", "Ag", "Ag", "O", "O", "O", "O", "O", "O", "O", "O", "O", "O", "O", "O", "O", "O", "O", "O", "O", "O", "O", "O", "O", "O", "O", "O", "O", "O", "O", "O", "O", "O", "O", "O", "O", "O", "O", "O", "O", "O", "O", "Ta", "Ta", "Ta", "Sb", "Sb", "Sb", "Sb", "Sb", "Sb", "Sb", "Sb", "Sb", "Sb", "K", "K", "K", "K", "K", "K", "K", "K", "K", "K", "K", "K", "K"], "cell": [[5.524, 0.0, 0.0], [0.0, 5.524, 0.0], [6.2e-05, -4.6e-05, 47.65176]], "positions": [[1.153581, 1.60563, 47.452193], [1.153519, 1.605676, 7.697595], [1.153519, 1.605676, 15.594757], [3.915519, 1.156324, 8.096729], [3.915519, 1.156324, 15.993891], [1.608543, 4.367631, 47.452193], [1.608481, 4.367676, 7.697595], [1.608481, 4.367676, 15.594757], [4.370481, 3.918324, 8.096729], [4.370481, 3.918324, 15.993891], [0.277247, 0.056653, 1.974291], [0.277247, 0.056653, 9.871453], [0.277247, 0.056653, 17.768615], [2.484753, 2.818653, 1.974291], [2.484753, 2.818653, 9.871453], [2.484753, 2.818653, 17.768615], [1.153519, 1.605676, 4.148148], [1.153519, 1.605676, 12.04531], [1.153519, 1.605676, 19.942472], [3.915519, 1.156324, 3.749014], [3.915519, 1.156324, 11.646176], [3.915519, 1.156324, 19.543338], [1.608481, 4.367676, 4.148148], [1.608481, 4.367676, 12.04531], [1.608481, 4.367676, 19.942472], [4.370481, 3.918324, 3.749014], [4.370481, 3.918324, 11.646176], [4.370481, 3.918324, 19.543338], [5.246753, 5.467347, 5.922872], [5.246753, 5.467347, 13.820034], [3.039247, 2.705347, 5.922872], [3.039247, 2.705347, 13.820034], [3.039247, 2.705347, 21.717196], [0.0, 0.0, -0.0], [5.524, 0.0, 7.897162], [5.524, 0.0, 15.794324], [2.762, 2.762, 7.897162], [2.762, 2.762, 15.794324], [5.524, 0.0, 3.948581], [5.524, 0.0, 11.845743], [5.524, 0.0, 19.742905], [2.762, 2.762, 3.948581], [2.762, 2.762, 11.845743], [2.762, 2.762, 19.742905], [2.760352, 5.47461, 1.974291], [2.760352, 5.47461, 9.871453], [2.760352, 5.47461, 17.768615], [0.001648, 2.71261, 1.974291], [0.001648, 2.71261, 9.871453], [0.001648, 2.71261, 17.768615], [2.763648, 0.04939, 5.922872], [2.763648, 0.04939, 13.820034], [5.522352, 2.81139, 5.922872], [5.522352, 2.81139, 13.820034], [5.522352, 2.81139, 21.717196], [1.383774, 1.383454, 23.712099], [1.383793, 1.38344, 31.691965], [1.383812, 1.383426, 39.671831], [4.140549, 1.383768, 23.712187], [4.140568, 1.383753, 31.692053], [4.140587, 1.383739, 39.671919], [4.140544, 1.383771, 2.5e-05], [1.383461, 4.140226, 23.712136], [1.38348, 4.140212, 31.692002], [1.383499, 4.140198, 39.671868], [4.140236, 4.140539, 23.712225], [4.140255, 4.140525, 31.692091], [4.140274, 4.14051, 39.671957], [4.140231, 4.140542, 6.3e-05], [5.6e-05, 3.9e-05, 25.710272], [7.5e-05, 2.5e-05, 33.690138], [9.4e-05, 1.1e-05, 41.670004], [2.76198, 2.761974, 25.712637], [2.761999, 2.76196, 33.692503], [2.762018, 2.761946, 41.672369], [1.380157, 1.382581, 27.702139], [1.380176, 1.382567, 35.682005], [1.380195, 1.382553, 43.661871], [4.141416, 1.380126, 27.702092], [4.141435, 1.380112, 35.681958], [4.141454, 1.380098, 43.661824], [1.382613, 4.143853, 27.702098], [1.382632, 4.14384, 35.681964], [1.382651, 4.143826, 43.66183], [4.143872, 4.141398, 27.702051], [4.143891, 4.141384, 35.681917], [4.14391, 4.14137, 43.661783], [5.523954, 5.523955, 21.714052], [5.523973, 5.523941, 29.693918], [5.523992, 5.523927, 37.673784], [5.524011, 5.523913, 45.65365], [2.762049, 2.762004, 29.691553], [2.762068, 2.76199, 37.671419], [2.762087, 2.761976, 45.651285], [5.524005, -3e-06, 23.712162], [5.524024, -1.7e-05, 31.692028], [5.524043, -3.1e-05, 39.671894], [2.762005, 2.761996, 23.712162], [2.762024, 2.761982, 31.692028], [2.762043, 2.761968, 39.671894], [2.762, 2.762, 0.0], [5.524015, -1e-05, 27.702095], [5.524034, -2.4e-05, 35.681961], [5.524053, -3.8e-05, 43.661827], [2.762015, 2.761989, 27.702095], [2.762034, 2.761975, 35.681961], [2.762053, 2.761962, 43.661827], [2.762023, 4e-06, 25.716871], [2.762042, -1e-05, 33.696737], [2.762061, -2.4e-05, 41.676603], [5.524011, 2.762008, 25.716898], [5.52403, 2.761994, 33.696764], [5.524049, 2.76198, 41.67663], [2.761987, -1.1e-05, 21.707453], [2.762006, -2.5e-05, 29.687319], [2.762025, 5.523962, 37.667185], [2.762044, 5.523948, 45.647051], [5.524019, 2.76197, 29.687292], [5.524038, 2.761956, 37.667158], [5.524057, 2.761942, 45.647024]]}, "structure_after_relaxing_A": {"symbols": ["O", "O", "O", "O", "O", "O", "O", "O", "O", "O", "O", "O", "O", "O", "O", "O", "O", "O", "O", "O", "O", "O", "O", "O", "O", "O", "O", "O", "O", "O", "O", "O", "O", "Nb", "Nb", "Nb", "Nb", "Nb", "Nb", "Nb", "Nb", "Nb", "Nb", "Nb", "Ag", "Ag", "Ag", "Ag", "Ag", "Ag", "Ag", "Ag", "Ag", "Ag", "Ag", "O", "O", "O", "O", "O", "O", "O", "O", "O", "O", "O", "O", "O", "O", "O", "O", "O", "O", "O", "O", "O", "O", "O", "O", "O", "O", "O", "O", "O", "O", "O", "O", "O", "O", "O", "O", "O", "O", "O", "Ta", "Ta", "Ta", "Sb", "Sb", "Sb", "Sb", "Sb", "Sb", "Sb", "Sb", "Sb", "Sb", "K", "K", "K", "K", "K", "K", "K", "K", "K", "K", "K", "K", "K"], "cell": [[5.524, 0.0, 0.0], [0.0, 5.524, 0.0], [6.2e-05, -4.6e-05, 47.65176]], "positions": [[1.290309, 1.478936, 47.564976], [1.153519, 1.605676, 7.697595], [1.13642, 1.617952, 15.595627], [3.915519, 1.156324, 8.096729], [3.867706, 1.112708, 15.952869], [1.456202, 4.229761, 47.560922], [1.608481, 4.367676, 7.697595], [1.624255, 4.375749, 15.633272], [4.370481, 3.918324, 8.096729], [4.409631, 3.882783, 15.996106], [0.196142, 0.02556, 1.985619], [0.277247, 0.056653, 9.871453], [0.209462, 0.092274, 17.762753], [2.540189, 2.791711, 1.975392], [2.484753, 2.818653, 9.871453], [2.549033, 2.740969, 17.763633], [1.127575, 1.621659, 4.129627], [1.153519, 1.605676, 12.04531], [1.163397, 1.605701, 19.936616], [3.869435, 1.109839, 3.783703], [3.915519, 1.156324, 11.646176], [3.924799, 1.157733, 19.623422], [1.635573, 4.384329, 4.128074], [1.608481, 4.367676, 12.04531], [1.621704, 4.386834, 19.751472], [4.419228, 3.870974, 3.779494], [4.370481, 3.918324, 11.646176], [4.37981, 3.909783, 19.634302], [5.260097, 5.452115, 5.928723], [5.246753, 5.467347, 13.820034], [3.021763, 2.698066, 5.91817], [3.039247, 2.705347, 13.820034], [2.899449, 2.803513, 21.736102], [0.020705, 0.013045, 0.010791], [5.524, -0.0, 7.897162], [5.485698, 0.145632, 15.790131], [2.762, 2.762, 7.897162], [2.7962, 2.902008, 15.791166], [5.488966, 0.147479, 3.957538], [5.524, -0.0, 11.845743], [5.411816, -0.001443, 19.727748], [2.803409, 2.909274, 3.949473], [2.762, 2.762, 11.845743], [2.634737, 2.804489, 19.746237], [2.726035, 5.544879, 1.956559], [2.760352, 5.47461, 9.871453], [2.689002, 5.573844, 17.76623], [0.031039, 2.780056, 1.953453], [0.001648, 2.71261, 9.871453], [0.009867, 2.749554, 17.790863], [2.727794, 0.09852, 5.933494], [2.763648, 0.04939, 13.820034], [5.559216, 2.861197, 5.933746], [5.522352, 2.81139, 13.820034], [5.470642, 2.764853, 21.74487], [1.371567, 1.397681, 23.663228], [1.383793, 1.38344, 31.691965], [1.382867, 1.387313, 39.66625], [4.136397, 1.388858, 23.74613], [4.140568, 1.383753, 31.692053], [4.139946, 1.386677, 39.676769], [4.039963, 1.29893, 0.103778], [1.375507, 4.144902, 23.695797], [1.38348, 4.140212, 31.692002], [1.383363, 4.14415, 39.666127], [4.126346, 4.158838, 23.785905], [4.140255, 4.140525, 31.692091], [4.140341, 4.143904, 39.676662], [4.219557, 4.063926, 0.100598], [0.025401, 0.014125, 25.723461], [7.5e-05, 2.5e-05, 33.690138], [0.016229, 0.006038, 41.670858], [2.727335, 2.752632, 25.718706], [2.761999, 2.76196, 33.692503], [2.741355, 2.769102, 41.670543], [1.379551, 1.384539, 27.726536], [1.380176, 1.382567, 35.682005], [1.391603, 1.383143, 43.688118], [4.139732, 1.384339, 27.700246], [4.141435, 1.380112, 35.681958], [4.151809, 1.402063, 43.631081], [1.379668, 4.144358, 27.716098], [1.382632, 4.14384, 35.681964], [1.37381, 4.142387, 43.689586], [4.139453, 4.144685, 27.690439], [4.143891, 4.141384, 35.681917], [4.131631, 4.1613, 43.632924], [5.448081, 5.468563, 21.727097], [5.516974, 5.522869, 29.696143], [5.523992, 5.523927, 37.673784], [5.46486, 5.535724, 45.648559], [2.768566, 2.766329, 29.695496], [2.762068, 2.76199, 37.671419], [2.828892, 2.769382, 45.656611], [5.508615, 0.00111, 23.720586], [5.524024, -1.7e-05, 31.692028], [5.525643, 0.003465, 39.671655], [2.75924, 2.771579, 23.72293], [2.762024, 2.761982, 31.692028], [2.76123, 2.765533, 39.671662], [2.755197, 2.772631, 0.003356], [5.523394, 0.00301, 27.707798], [5.524034, -2.4e-05, 35.681961], [5.521133, 0.010063, 43.661855], [2.758037, 2.763829, 27.709152], [2.762034, 2.761975, 35.681961], [2.765298, 2.771636, 43.660107], [2.756439, 0.004944, 25.730926], [2.762042, -1e-05, 33.696737], [2.761514, 0.007095, 41.675639], [5.519003, 2.765547, 25.723346], [5.52403, 2.761994, 33.696764], [5.523285, 2.769099, 41.675507], [2.725668, 0.039514, 21.763555], [2.761661, 0.001248, 29.690959], [2.762025, 5.523962, 37.667185], [2.764832, 5.540216, 45.643554], [5.522681, 2.763467, 29.690663], [5.524038, 2.761956, 37.667158], [5.524259, 2.781189, 45.641566]]}}, "run_times": ["r²SCAN relaxation of a strained layer in the DFT code, 4 runs (20 atoms): 22 to 35 s each on 16 vCPUs (AMD EPYC).", "r²SCAN bands and permittivity of a strained layer in the DFT code (20 atoms): 57 s on 16 vCPUs (AMD EPYC).", "r²SCAN, HSE06, dielectric-dependent hybrid and spin–orbit levels of a strained layer in the DFT code, 2 runs (20 atoms): 160 to 478 s each on 16 vCPUs (Intel Xeon).", "r²SCAN bands and permittivity of a strained layer in the DFT code (20 atoms): 292 s on 16 vCPUs (AMD EPYC).", "r²SCAN relaxation of the superlattice (120 atoms): 374 s on 16 vCPUs (Intel Xeon)."]}